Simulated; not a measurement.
{"formula": "Cs3ZrOF5", "space_group": "I4mm", "property": "effective masses", "method": {"name": "r²SCAN without spin–orbit coupling or phonons, as the bare bands' conductivity masses, averaged over each edge's carriers at 300 K", "program": "The DFT code and BoltzTraP2 26.3.1", "known_error": "In our tests against HSE06 with spin–orbit coupling, r²SCAN's mean masses were 8% off for the electrons of 12 semiconductors and 13% off for the holes of nine, which were mostly too light."}, "notes": ["A carrier's mass is the harmonic mean over directions.", "The distance to the next band is the least at one k-point, among the states within 0.1 eV of the edge.", "Values are capped at 50 mₑ. A heavier mass is only rough, and the interpolation's noise can make it far too light.", "Coordinates of k are in the reciprocal axes of the conventional cell.", "The remaining notes are on the crystal's structure and ground state.", "The gap of a halide in r²SCAN is typically 25 to 35% too narrow, by our tests."], "values": {"electron_mass_mₑ": 0.5, "electron_masses_by_direction_mₑ": {"in the ab plane": 0.52, "along c": 0.46}, "electron_density_of_states_mass_mₑ": 0.49, "effective_density_of_conduction_states_at_300_K_per_cm3": 8.7e+18, "conduction_bottom_at": "Γ", "distance_to_the_next_conduction_band_eV": 0.43, "hole_mass_mₑ": 2.0, "hole_masses_by_direction_mₑ": {"in the ab plane": "over 50", "along c": 0.66}, "hole_density_of_states_mass_mₑ": 14, "effective_density_of_valence_states_at_300_K_per_cm3": 1.3e+21, "valence_top_at": "zone-boundary point k = (0.5, 0.5, 0)", "distance_to_the_next_valence_band_eV": 0.11}, "structure": {"cell": {"a": 6.87, "c": 9.818}, "sites": [["Cs", "2a", 0, 0, 0], ["Cs", "4b", 0, 0.5, 0.2372], ["Zr", "2a", 0, 0, 0.4869], ["O", "2a", 0, 0, 0.2966], ["F", "2a", 0, 0, 0.7115], ["F", "8c", 0.2108, 0.2108, 0.5149]], "relaxed_in": "r²SCAN", "starting_structure": "a calculated one from the Alexandria database"}, "ground_state": {"method": "r²SCAN", "program": "dft", "energy_above_hull_meV_per_atom": 36, "magnetic_order": "none"}, "notes_on_the_results": {"notes": ["The valence band comes within 0.02 eV of its top at Γ too.", "Holes, whose edge lies at the zone-boundary point k = (0.5, 0.5, 0): 570 mₑ in the ab plane and 0.66 along c, with a harmonic mean of 1.97. Their band comes within 0.02 eV of that edge at Γ, where the gap counts as direct. Their density-of-states mass, with all bands and valleys, is 14.2 mₑ. At the edge's own wavevector, the next band lies 0.32 eV lower. Among the states within 0.1 eV of the edge, that vertical distance falls to about 0.11 eV."]}, "run_times": {"this_property": ["r²SCAN single point with band energies, 3 runs (10 atoms, 75 k-points): from 6 s (bands at 1 k-point) to 21 s (bands at 16 k-points) on 4 vCPUs (Intel Xeon), summing to 46 s.", "r²SCAN single point with band energies, 4 runs (10 atoms, 75 k-points): from 18 s (bands at 320 k-points) to 35 s (bands at 173 k-points) on 16 vCPUs (Intel Xeon), summing to 1.8 min.", "BoltzTraP2, band interpolation and Boltzmann transport (10 atoms, 4 bands, 424 irreducible k-points): 11 s on 4 vCPUs (AMD EPYC).", "Together these used 33 vCPU-minutes."]}}